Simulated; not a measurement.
{"formula": "C6H6BrNO2", "space_group": "P2_1/c", "property": "electric field gradients and quadrupole couplings", "method": {"name": "r²SCAN+rVV10", "program": "dft", "known_error": "In our tests on 74 crystals, 83 quadrupole couplings of various elements lay typically 10% from the measured ones, and within 25% four times in five, though small ones can be far off."}, "notes": ["The gradients are for atoms at rest. Vzz is the tensor's principal value of largest size. A coupling is the size of eQVzz/h, for the isotope's tabulated quadrupole moment Q (Stone, IAEA, INDC(NDS)-0833, 2021). A site's number counts its element's sites in the structure's order.", "Our tests had no ²H, and no ¹⁴N in a molecule. Where water or a CH₃, NH₃ or NH₄ group turns, a measured coupling is an average, and can be far smaller.", "The remaining notes are on the crystal's structure and ground state.", "In a crystal of molecules, the gap in r²SCAN+rVV10 was typically 35 to 45% narrower than by G₀W₀ in our tests."], "caution": "Some of these results are doubtful; see the notes after them.", "structure": {"cell": {"a": 6.978, "b": 7.263, "c": 14.785, "beta": 115.06}, "sites": [["C", "4e", 0.2129, 0.098, 0.0749], ["C", "4e", 0.2234, 0.0887, 0.5085], ["C", "4e", 0.2325, 0.5234, 0.9353], ["C", "4e", 0.2365, 0.2211, 0.9991], ["C", "4e", 0.2622, 0.1488, 0.9179], ["C", "4e", 0.2711, 0.233, 0.3467], ["H", "4e", 0.2081, 0.0303, 0.5726], ["H", "4e", 0.2196, 0.6719, 0.9351], ["H", "4e", 0.2618, 0.5389, 0.8043], ["H", "4e", 0.2699, 0.6467, 0.6275], ["H", "4e", 0.272, 0.0024, 0.9076], ["H", "4e", 0.2891, 0.2216, 0.7811], ["O", "4e", 0.1377, 0.1513, 0.1307], ["O", "4e", 0.274, 0.5727, 0.5705], ["N", "4e", 0.2559, 0.0516, 0.3576], ["Br", "4e", 0.2966, 0.681, 0.2451]], "relaxed_in": "r²SCAN+rVV10", "starting_structure": "a measured one from the Crystallography Open Database"}, "values": {"sites": {"C1": {"Vzz_1e21_V_per_m2": 3.41, "asymmetry": 0.8}, "C2": {"Vzz_1e21_V_per_m2": 3.38, "asymmetry": 0.25}, "C3": {"Vzz_1e21_V_per_m2": -3.37, "asymmetry": 0.75}, "C4": {"Vzz_1e21_V_per_m2": 3.52, "asymmetry": 0.32}, "C5": {"Vzz_1e21_V_per_m2": 3.53, "asymmetry": 0.23}, "C6": {"Vzz_1e21_V_per_m2": -3.87, "asymmetry": 0.84}, "H1": {"Vzz_1e21_V_per_m2": 2.7, "asymmetry": 0.05, "isotope": "2H", "quadrupole_coupling_size_MHz": 0.187, "highest_NQR_line_MHz": 0.142}, "H2": {"Vzz_1e21_V_per_m2": 2.77, "asymmetry": 0.08, "isotope": "2H", "quadrupole_coupling_size_MHz": 0.191, "highest_NQR_line_MHz": 0.147}, "H3": {"Vzz_1e21_V_per_m2": 2.59, "asymmetry": 0.14, "isotope": "2H", "quadrupole_coupling_size_MHz": 0.179, "highest_NQR_line_MHz": 0.14}, "H4": {"Vzz_1e21_V_per_m2": 2.61, "asymmetry": 0.13, "isotope": "2H", "quadrupole_coupling_size_MHz": 0.18, "highest_NQR_line_MHz": 0.141}, "H5": {"Vzz_1e21_V_per_m2": 2.85, "asymmetry": 0.04, "isotope": "2H", "quadrupole_coupling_size_MHz": 0.197, "highest_NQR_line_MHz": 0.15}, "H6": {"Vzz_1e21_V_per_m2": 2.71, "asymmetry": 0.06, "isotope": "2H", "quadrupole_coupling_size_MHz": 0.187, "highest_NQR_line_MHz": 0.143}, "O1": {"Vzz_1e21_V_per_m2": -14.8, "asymmetry": 0.03, "isotope": "17O", "quadrupole_coupling_size_MHz": 9.15, "highest_NQR_line_MHz": 2.75}, "O2": {"Vzz_1e21_V_per_m2": 12.6, "asymmetry": 0.31, "isotope": "17O", "quadrupole_coupling_size_MHz": 7.79, "highest_NQR_line_MHz": 2.29}, "N": {"Vzz_1e21_V_per_m2": 1.66, "asymmetry": 0.41, "isotope": "14N", "quadrupole_coupling_size_MHz": 0.819, "highest_NQR_line_MHz": 0.697}, "Br": {"Vzz_1e21_V_per_m2": -7.23, "asymmetry": 0.39, "Vzz_axis": "at 87° to the line to its nearest atom, an H", "isotope": "79Br", "quadrupole_coupling_size_MHz": 54.0, "highest_NQR_line_MHz": 27.7}}}, "ground_state": {"method": "r²SCAN+rVV10", "program": "dft", "energy_above_hull_meV_per_atom": 195, "magnetic_order": "none"}, "notes_on_the_results": {"notes": ["By Löwdin's projections, Br's p orbital along the axis of Vzz holds 1.96 electrons, and the two across it 1.86 each on average. These counts move charge from anions to cations, so they compare only between sites with like neighbours, and to about 0.03 electron. In our tests an imbalance of under 0.2 electron followed the gradient poorly.", "Where the asymmetry is near 1, Vzz's sign and axis say little.", "The remaining notes are on the crystal's structure and ground state.", "Its volume ends 6% smaller than in the measured structure from which it began. The calculation leaves out thermal and zero-point expansion."]}, "run_times": {"this_property": ["r²SCAN+rVV10 single point with electric field gradients (64 atoms, 75 k-points): 23 s on 16 vCPUs (AMD EPYC).", "r²SCAN+rVV10 single point (64 atoms, 75 k-points): 25 s on 16 vCPUs (AMD EPYC).", "Together these used 13 vCPU-minutes."]}}